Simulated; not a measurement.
{"formula": "SrMg14CoO16", "space_group": "Pmmm", "property": "orbital make-up of the electronic states", "method": {"name": "r²SCAN+U (U = 2.3 eV on Co), with Löwdin's projections of the states", "program": "our DFT code", "known_error": "In our tests on eleven compounds of Cr to Ni, VASP's U, which acts on other orbitals than our DFT code's, gave the d states 1 to 9 points more of the valence edge, in one made the lowest empty state another band's, and moved the d states' centre up by up to 0.4 eV and the anion's p down by up to 0.6 in the five where those were compared, while another choice of orbitals often changes a share by 10 to 60% of itself."}, "notes": ["Our DFT code projects the states on free atoms' orbitals, made orthogonal by Löwdin's method, and our own script averages over energy, so counts and shares are approximate.", "A shell's centre is the mean energy of the middle 80% of its filled states, over all its element's atoms, and its marks are the means around their 10% and 90% points. Its count includes its share of the bonds, so a formally empty shell has one too.", "What a shell has below the lowest energy that is counted, as in the 2s bands of N, O and F, is left out, so its count can be short.", "Energies are from the valence-band top, and states are counted down to −12 eV. A shell may have gaps between its marks, so its centre is a mean and needn't be a level. Weight in a distant band can pull a mark far out, and the centre too.", "The U lowers the filled states of the shell that it acts on and raises the empty ones, so these figures depend on its size.", "The shares of the highest filled and the lowest empty state are means over any states that are degenerate with them. Those within 0.3 eV can differ, since a flatter band nearby can outweigh that state.", "The rest of the states lies in shells that aren't named, such as most elements' outer s, or in no orbital, as between the atoms. Most metals' empty p shells aren't projected on, so their neighbours' counts and shares take in part of that weight.", "The empty d shell of Sr is projected on for the shares, and not for the counts.", "The d shell of Sr is wide enough to take in part of the neighbours' states, so its weight in the filled states can be too high.", "The remaining notes are on the crystal's structure and ground state.", "In our tests on oxides, the gap in r²SCAN with a U missed measured ones by 0.5 eV on average, and was about as often too wide as too narrow.", "r²SCAN+U can choose the wrong magnetic order, or give one to a crystal that really has none."], "caution": "The crystal's structure or ground state is in some doubt; see the notes after the results.", "structure": {"cell": {"a": 4.344, "b": 8.541, "c": 8.575}, "sites": [["Sr", "1a", 0, 0, 0], ["Mg", "1c", 0, 0, 0.5], ["Mg", "1g", 0, 0.5, 0.5], ["Mg", "2o", 0.5, 0.2599, 0], ["Mg", "2p", 0.5, 0.2517, 0.5], ["Mg", "2s", 0.5, 0, 0.2598], ["Mg", "2t", 0.5, 0.5, 0.2507], ["Mg", "4u", 0, 0.2561, 0.2565], ["Co", "1e", 0, 0.5, 0], ["O", "1b", 0.5, 0, 0], ["O", "1d", 0.5, 0, 0.5], ["O", "1f", 0.5, 0.5, 0], ["O", "1h", 0.5, 0.5, 0.5], ["O", "2m", 0, 0.2706, 0], ["O", "2n", 0, 0.2537, 0.5], ["O", "2q", 0, 0, 0.2718], ["O", "2r", 0, 0.5, 0.2592], ["O", "4v", 0.5, 0.2504, 0.2496]], "relaxed_in": "r²SCAN+U (U = 2.3 eV on Co)", "starting_structure": "a calculated one from the Materials Project"}, "values": {"filled_shells": {"Co 3d": {"electrons_per_atom": 7.2, "centre_eV": -2.49, "lower_mark_eV": -5.3, "upper_mark_eV": -0.2}, "O 2p": {"electrons_per_atom": 5.5, "centre_eV": -3.05, "lower_mark_eV": -5.0, "upper_mark_eV": -1.7}}, "shares_within_0.3_eV_of_the_valence_band_top_percent": {"Co 3d": 49, "O 2p": 46, "Sr 4d": 1, "the rest": 5}, "shares_within_0.3_eV_of_the_conduction_band_bottom_percent": {"Co 3d": 92, "O 2p": 5, "Sr 4d": 1, "the rest": 2}, "shares_of_the_highest_filled_state_percent": {"O 2p": 57, "Co 3d": 37, "Sr 4d": 1, "the rest": 5}, "shares_of_the_lowest_empty_state_percent": {"Co 3d": 92, "O 2p": 4, "Sr 4d": 2, "the rest": 2}}, "ground_state": {"method": "r²SCAN+U", "program": "our DFT code", "energy_above_hull_meV_per_atom": 99, "magnetic_order": "antiferromagnetic"}, "notes_on_the_results": {"notes": ["The remaining notes are on the crystal's structure and ground state.", "The electrons with a U may settle in several states, and this is the lowest that a search found in this cell."]}, "run_times": {"this_property": ["Our DFT code, r²SCAN+U single point with density of states, 2 runs (64 atoms, 48 k-points, 7×7×7 k-mesh for the density of states, spin-polarised): 5.6 to 7.0 min each on 16 vCPUs (AMD EPYC).", "Of these, the runs added for the analysis of the shells (methods run: r²SCAN+U) used 1.9 vCPU-hours.", "Of these, the runs added for the analysis of the band edges (methods run: r²SCAN+U) used 90 vCPU-minutes.", "A calculation may also rest on runs that weren't added for it."]}}